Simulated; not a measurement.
{"formula": "C3H6N7NaO2", "space_group": "C2/c", "property": "surface energy and band edges", "of": {"face": "(1 0 -1)", "termination": "half a plane of Na, with N at 0.31 Å beneath it as cut"}, "method": {"name": "r²SCAN+rVV10 on a slab, with HSE06 for the band edges that are marked so", "program": "dft", "known_error": "In our tests on ten faces, ionisation energies were on average 0.4 eV off in HSE06 and 0.8 in r²SCAN, and up to 1.1 and 1.7 too low (MgO), and seven faces' affinities 0.3 and 0.4 eV off on average, and up to 0.9 and 1.2; the surface energy is untested."}, "notes": ["The band edges are the crystal's own, and leave out the face's states in the gap.", "Layers, chains or molecules can stay where the learned potential left them, with forces under the limit, so the outer atoms' moves are unsure.", "The cut leaves half of one plane on each side, and a face that ends in a whole plane can have very different values.", "The cut breaks 2.9 Na–O (2.33 to 2.36 Å) and 1.5 Na–N (2.61 Å) bonds per nm², besides 5.8 H···N (1.79 to 1.95 Å) hydrogen bonds, for the two new faces together.", "The slab is bare and stoichiometric. A learned potential (PET-OMat) chose its cut and starting positions, from which r²SCAN+rVV10 relaxed it, with its middle held. A reconstruction may have been missed.", "The remaining notes are on the crystal's structure and ground state.", "The gap in r²SCAN+rVV10 is typically 20 to 30% too narrow, by our tests."], "caution": "Some of these results are doubtful; see the notes after them.", "values": {"surface_energy_J_per_m2": 0.34, "ionisation_energy_eV": 6.54, "electron_affinity_eV": 1.98, "ionisation_energy_hse06_eV": 7.01, "electron_affinity_hse06_eV": 1.49, "gap_at_face_eV": 4.42, "filled_surface_states_above_valence_top_eV": 0.14, "tensile_surface_stress_averaged_over_directions_N_per_m": 0.5, "outer_atoms_move_out_from_slab_middle_A": {"Na": -0.29}}, "structure": {"cell": {"a": 12.855, "b": 10.727, "c": 12.511, "beta": 119.43}, "sites": [["Na", "4a", 0, 0, 0], ["Na", "4e", 0, 0.0069, 0.25], ["C", "8f", 0.0028, 0.4866, 0.8769], ["C", "8f", 0.1714, 0.3464, 0.7103], ["C", "8f", 0.2117, 0.4558, 0.2291], ["O", "8f", 0.0827, 0.1407, 0.4215], ["O", "8f", 0.0818, 0.1356, 0.9116], ["N", "8f", 0.0509, 0.4002, 0.4018], ["N", "8f", 0.0837, 0.3962, 0.9149], ["N", "8f", 0.1191, 0.4617, 0.6832], ["N", "8f", 0.1687, 0.4226, 0.4585], ["N", "8f", 0.1877, 0.4572, 0.966], ["N", "8f", 0.1868, 0.0164, 0.2194], ["N", "8f", 0.2129, 0.1429, 0.2315], ["H", "8f", 0.0542, 0.2269, 0.4045], ["H", "8f", 0.0831, 0.227, 0.9147], ["H", "8f", 0.1205, 0.2609, 0.6853], ["H", "8f", 0.1663, 0.1102, 0.9583], ["H", "8f", 0.1696, 0.1457, 0.4609], ["H", "8f", 0.1976, 0.356, 0.2215]], "relaxed_in": "r²SCAN+rVV10", "starting_structure": "a measured one from the Crystallography Open Database", "slab": {"atoms": 228, "thickness_A": 16.4, "surface_cell": {"a": 10.73, "b": 12.8, "gamma": 90.0}}}, "ground_state": {"method": "r²SCAN+rVV10", "program": "dft", "energy_above_hull_meV_per_atom": 222, "magnetic_order": "none"}, "notes_on_the_results": {"notes": ["Relaxing moves H atoms by up to 1.7 Å, so the values are of a face that has rearranged, and may no longer end as it was cut.", "Another cut of this face, which the learned potential puts about as low or lower, wasn't calculated to the end or failed a check."]}, "run_times": {"this_property": ["The learned potential PET-OMat, first guess at the structure, which DFT may not use (76 atoms): 35 s on 4 vCPUs (Intel Xeon).", "The learned potential PET-OMat, screening and relaxations of candidate slabs, 9 runs: from 7 s (at most 128 atoms) to 17 min (at most 200 atoms, 7 faces) on 16 vCPUs, summing to 60 min.", "r²SCAN+rVV10 single point, 29 runs: from 14 s (76 atoms, 30 k-points) to 9.9 min (228 atoms, 35 k-points, cell with vacuum) on 16 vCPUs, summing to 57 min.", "r²SCAN+rVV10 relaxation in a fixed cell, 7 runs (cell with vacuum): from 81 s (152 atoms, 2 k-points, 14 steps) to 6.1 min (152 atoms, 4 k-points, 43 steps) on 16 vCPUs (AMD EPYC), summing to 18 min.", "r²SCAN+rVV10 single point with band energies, 5 runs: from 5 s (76 atoms, 9 k-points, bands at 1 k-point) to 4.0 min (228 atoms, 6 k-points, bands at 17 k-points, cell with vacuum) on 16 vCPUs, summing to 10 min.", "HSE06 single point with band energies (76 atoms, 9 k-points, bands at 1 k-point): 23 s on 16 vCPUs (AMD EPYC).", "HSE06 single point, 3 runs (152 atoms, 2 k-points, cell with vacuum): 94 s to 2.0 min each on 16 vCPUs (AMD EPYC), summing to 5.2 min.", "Together these used 40 vCPU-hours.", "These runs were for 9 cuts of its faces together."]}}